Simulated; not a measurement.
{"formula": "Rb2AcNpTe4", "space_group": "P2/m", "property": "refractive index and optical absorption", "method": {"name": "r²SCAN+rVV10 by independent particles, moved to HSE06's gap, without excitons, local fields, phonons or spin–orbit coupling", "program": "dft", "known_error": "In our test on PbTe, whose gap spin–orbit coupling nearly closes, this method falsely made it a solar cell of 28% efficiency."}, "notes": ["In a magnet one shift for all transitions is crude, and those within an ion's own shell, which colour many such crystals, are missing. With Np, spin–orbit coupling could lower the edge by anything from almost nothing to about 1.2 eV, and no value from this spectrum is corrected for that. If p, d or f levels of Np and Te form a band edge, spin–orbit coupling mixes them, which can brighten a weak or forbidden transition, though not one that parity forbids, and can shrink the spread between polarisations. r²SCAN+rVV10 misplaces the f levels of Np, so the transitions from or to them are unreliable.", "Spin–orbit coupling, which is left out, splits a partly filled f shell, and may change the gap and this spectrum markedly.", "The onsets share the error of HSE06's gap. We have no test on such magnets, and in our tests on four magnetic dioxides of actinides HSE06 missed the measured gap by 0.3 eV on average.", "The remaining notes are on the crystal's structure and ground state.", "A partly filled 5f shell has several states in r²SCAN, and a calculation can end in one that is up to 0.1 eV per atom above the lowest, with another gap and another ranking of the magnetic orders.", "The ground state's moments on neptunium are the spins alone, without the orbital moments that spin–orbit coupling brings. The real moments on neptunium, and their order, may be quite different, or they may vanish.", "With moments on an open 5f shell, the gap in r²SCAN+rVV10 was typically one to two thirds of HSE06's in our tests, both without spin–orbit coupling, which may narrow them.", "With spin–orbit coupling a gap in r²SCAN+rVV10 is usually too narrow, so it needn't be nearer the real one than the gap without.", "r²SCAN+rVV10 can choose the wrong magnetic order, or give one to a crystal that really has none."], "caution": "Some of these results are doubtful; see the notes after them.", "values": {"refractive_index_at_long_wavelengths": 2.37, "electronic_permittivity": 5.6, "refractive_index_at_589_nm": 2.63, "refractive_index_at_589_nm_by_polarisation": {"nearly perpendicular to the ab plane": 2.43, "along b": 2.68, "at 3° from a": 2.78}, "birefringence_at_long_wavelengths": 0.182, "birefringence_at_589_nm": 0.353, "abbe_number": null, "onset_of_direct_absorption_at_1_per_μm_eV": 2.34, "onset_above_band_gap_eV": 0.34, "onset_of_direct_absorption_at_10_per_μm_eV": 2.66, "direct_absorption_at_589_nm_per_μm": 0.52, "efficiency_of_an_ideal_solar_cell_0.5_μm_thick_by_direct_absorption_percent": 16.4}, "structure": {"cell": {"a": 8.211, "b": 4.723, "c": 8.867, "beta": 107.81}, "sites": [["Rb", "1a", 0, 0, 0], ["Rb", "1e", 0.5, 0.5, 0], ["Ac", "1f", 0, 0.5, 0.5], ["Np", "1g", 0.5, 0, 0.5], ["Te", "2m", 0.2492, 0, 0.7143], ["Te", "2n", 0.2739, 0.5, 0.2913]], "relaxed_in": "r²SCAN+rVV10", "starting_structure": "a calculated one from the Alexandria database"}, "ground_state": {"method": "r²SCAN+rVV10", "program": "dft", "energy_above_hull_meV_per_atom": 8, "magnetic_order": "antiferromagnetic"}, "notes_on_the_results": {"notes": ["Spin–orbit coupling takes much of r²SCAN+rVV10's gap, so this spectrum, which lacks it, may be far from the real one.", "Every transition is moved up by 0.69 eV, which makes the least direct gap 2.01 eV, as in HSE06. That is also its band gap.", "The transition across r²SCAN+rVV10's least direct gap is weak: its Kane energy 2|p|²/m is 0.11 eV, as a mean over polarisations. The first transition at that point whose mean Kane energy is 1 eV or more lies 1.20 eV higher.", "Direct absorption that is under 1 per μm, but can still matter in a thick piece, begins at the least direct gap of 2.01 eV.", "Some polarisation reaches 1 per μm at 2.04 eV, and at 2.41 eV all of them do, a spread of 0.36 eV. The first polarisation lies at 44° from a and the last along c, 66° apart.", "Up to 9 eV, the mean ε₂, smoothed by 0.1 eV, has peaks of 2.2 at 2.7 eV, 5.5 at 4.3 eV and 8.6 at 6.2 eV.", "Light of 589 nm lies above the direct gap, so the index there is the real part of a complex one, which we haven't tested and which can change fast with the wavelength. The mean index rises by 0.2999 from 656 to 486 nm, for an Abbe number of 5.5, which doesn't count, since the crystal absorbs at or near those wavelengths.", "Sunlight (AM1.5G) offers 14.4 mA/cm² above the band gap of 2.01 eV, of which a film 500 nm thick on a mirror, with no reflection at its front, absorbs 10.5. With only the radiative loss of a perfect absorber with that gap, a film's efficiency would be 16.4%."]}, "run_times": {"this_property": ["HSE06 single point with band energies, 2 runs (16 atoms, 6 k-points, bands at 2 k-points, spin-polarised): 9.3 to 10 min each on 32 vCPUs (Intel Xeon).", "PBEsol+U single point, 2 runs (16 atoms, 6 k-points, spin-polarised): 37 s to 7.0 min each on 4 vCPUs (Intel Xeon).", "PBEsol+U search for the lowest filling of the orbitals (16 atoms, 6 k-points, spin-polarised, light settings): 3.9 min on 4 vCPUs (Intel Xeon).", "r²SCAN+rVV10 single point with independent-particle optics, 2 runs (16 atoms, 60 k-points, spin-polarised): 4.7 min (1 k-point for the optics, 77 empty bands) and 40 min (157 empty bands, k·p interpolation between the k-points) on 16 vCPUs (Intel Xeon).", "Together these used 23 vCPU-hours."]}}